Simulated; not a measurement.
{"formula": "Na3Ho2ScSe6", "space_group": "C2/m", "property": "effective masses", "method": {"name": "r²SCAN+rVV10 without spin–orbit coupling or phonons, as the bare bands' conductivity masses, averaged over each edge's carriers at 300 K", "program": "Our DFT code and BoltzTraP2 26.3.1", "known_error": "We have no test with 4f electrons in the core, and in our tests against HSE06 with spin–orbit coupling, r²SCAN's mean masses were 8% off for the electrons of 12 semiconductors and 13% off for the holes of nine, which were mostly too light."}, "notes": ["A carrier's mass is the harmonic mean over directions.", "The distance to the next band is the least at one k-point, among the states within 0.1 eV of the edge.", "Real 4f levels, which are left out, can lie within the gap, and then take the place of a band edge.", "Coordinates of k are in the reciprocal axes of the conventional cell.", "The remaining notes are on the crystal's structure and ground state.", "Ho is calculated as trivalent, with its 4f electrons held in the core, so their moment and levels are left out. Its PAW file is pslibrary's, regenerated with an added f projector that was set by agreement with VASP.", "The gap in r²SCAN+rVV10 is typically 20 to 30% too narrow, by our tests."], "values": {"electron_mass_mₑ": 0.6, "electron_masses_by_direction_mₑ": {"along b": 0.5, "at 7° from a": 0.55, "at 7° from the normal to the ab plane": 0.86}, "electron_density_of_states_mass_mₑ": 1.4, "effective_density_of_conduction_states_at_300_K_per_cm3": 4e+19, "conduction_bottom_at": "zone-boundary point k = (0, 1, 0)", "distance_to_the_next_conduction_band_eV": 0.3, "hole_mass_mₑ": 0.67, "hole_masses_by_direction_mₑ": {"along b": 0.48, "along a": 0.48, "normal to the ab plane": 3.4}, "hole_density_of_states_mass_mₑ": 1.4, "effective_density_of_valence_states_at_300_K_per_cm3": 4e+19, "valence_top_at": "Γ", "distance_to_the_next_valence_band_eV": 0.0}, "structure": {"cell": {"a": 6.976, "b": 12.085, "c": 7.237, "beta": 108.77}, "sites": [["Na", "2a", 0, 0, 0], ["Na", "4g", 0, 0.3314, 0], ["Ho", "4h", 0, 0.1664, 0.5], ["Sc", "2d", 0, 0.5, 0.5], ["Se", "4i", 0.2532, 0, 0.7278], ["Se", "8j", 0.2377, 0.3384, 0.7283]], "relaxed_in": "r²SCAN+rVV10", "starting_structure": "a calculated one from the Alexandria database"}, "ground_state": {"method": "r²SCAN+rVV10", "program": "our DFT code", "energy_above_hull_meV_per_atom": 5, "magnetic_order_without_4f_moments": "none"}, "notes_on_the_results": {"notes": ["Two bands meet at the valence top, to within 5 meV."]}, "run_times": {"this_property": ["Our DFT code, r²SCAN+rVV10 single point with band energies, 6 runs (12 atoms, 36 k-points): from 9 s (bands at 289 k-points) to 11 s (bands at 320 k-points) on 16 vCPUs, summing to 59 s.", "BoltzTraP2, band interpolation and Boltzmann transport (12 atoms, 6 bands, 690 irreducible k-points): 27 s on 4 vCPUs (Intel Xeon).", "Together these used 18 vCPU-minutes."]}}